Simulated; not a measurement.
{"formula": "Cs2ScGaSe4", "space_group": "Fddd", "property": "Bader charges", "method": {"name": "r²SCAN+rVV10, with Bader's analysis of the density", "program": "our DFT code", "known_error": "In our tests on over 100 crystals, our DFT code's and VASP's mean charges of an element differed by 0.01 e in the median, and by about 0.3 e at most, in perchlorates, where our DFT code's match a calculation with all the electrons."}, "notes": ["A Bader charge is not an oxidation state: in a salt it's usually smaller, and in an alloy it also counts how the atoms share the space.", "Our own script averages the atoms' charges, and gives any maximum of the density on a bond between two like atoms of a non-metal or metalloid to those atoms.", "The remaining notes are on the crystal's structure and ground state.", "The gap in r²SCAN+rVV10 is typically 20 to 30% too narrow, by our tests."], "values": {"mean_charges_e": {"Cs": 0.82, "Sc": 1.7, "Ga": 0.99, "Se": -1.08}, "mean_basin_volumes_Å3": {"Cs": 41.0, "Sc": 11.9, "Ga": 14.5, "Se": 42.8}}, "structure": {"origin_choice": 2, "cell": {"a": 6.135, "b": 14.253, "c": 25.657}, "sites": [["Cs", "16g", 0.125, 0.125, 0.3029], ["Sc", "8a", 0.125, 0.125, 0.125], ["Ga", "8b", 0.125, 0.125, 0.625], ["Se", "32h", 0.1098, 0.2772, 0.8218]], "relaxed_in": "r²SCAN+rVV10", "starting_structure": "a calculated one from the Alexandria database"}, "ground_state": {"method": "r²SCAN+rVV10", "program": "our DFT code", "energy_above_hull_meV_per_atom": 71, "magnetic_order": "none"}, "run_times": {"this_property": ["Our DFT code, r²SCAN+rVV10 single point with Bader charges (16 atoms, 80 k-points): 23 s on 16 vCPUs (Intel Xeon)."]}}